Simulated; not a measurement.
{"formula": "Li2B6O9F2", "space_group": "Cc", "property": "doping limits", "method": {"name": "r²SCAN supercells of the charged native defects, at one k-point, corrected for their size, and set against HSE06's band edges", "program": "VASP 6.6.1, with our DFT code for the band edges and the permittivity, and pydefect 0.10.1 for the correction", "known_error": "Where two crystals' limits differed by 0.75 eV or more, the one with the lower value had reached the higher measured carrier density in 26 of 26 p-type pairs, mostly against three oxides, and 36 of 47 n-type ones, and in wide gaps the limits can be too hopeful by 0.7 eV or more."}, "notes": ["A limit is the Fermi level at which the first of these native defects costs nothing, and says nothing of whether a dopant dissolves or is shallow. The growth may be as rich in F as the element is at 0 K, and isn't limited by the hot gas.", "The remaining notes are on the crystal's structure and ground state.", "The gap in r²SCAN is typically 20 to 30% too narrow, by our tests."], "caution": "Some of these results are doubtful; see the notes after them.", "structure": {"cell": {"a": 4.817, "b": 16.19, "c": 10.027, "beta": 91.91}, "sites": [["Li", "4a", 0, 0.036, 0], ["Li", "4a", 0.0807, 0.2545, 0.17], ["B", "4a", -0.007, 0.0951, 0.707], ["B", "4a", 0.039, 0.3683, 0.6027], ["B", "4a", 0.2295, 0.2573, 0.4608], ["B", "4a", 0.245, 0.4663, 0.765], ["B", "4a", 0.3429, 0.1634, 0.8754], ["B", "4a", 0.4835, 0.148, 0.3419], ["O", "4a", 0.0235, 0.269, 0.3651], ["O", "4a", 0.1549, 0.4178, 0.868], ["O", "4a", 0.1813, 0.153, 0.7664], ["O", "4a", 0.192, 0.4442, 0.6355], ["O", "4a", 0.2514, 0.3057, 0.5701], ["O", "4a", 0.342, 0.1174, 0.9892], ["O", "4a", 0.3822, 0.1636, 0.2157], ["O", "4a", 0.3951, 0.4656, 0.3027], ["O", "4a", 0.4248, 0.1974, 0.4483], ["F", "4a", 0.1241, 0.054, 0.6004], ["F", "4a", 0.2654, 0.3597, 0.1516]], "relaxed_in": "r²SCAN", "starting_structure": "a calculated one from the Materials Project"}, "values": {"host_band_gap_eV": 8.12, "p_type_limit_above_valence_band_eV": 2.77, "n_type_limit_below_conduction_band_eV": 2.22, "growth_for_these_limits": "the best for each doping", "are_only_lower_bounds": true}, "ground_state": {"method": "r²SCAN", "program": "our DFT code", "energy_above_hull_meV_per_atom": 0, "magnetic_order": "none"}, "notes_on_the_results": {"notes": ["The limits are from vacancies of Li, B, O and F; interstitial Li, B, O and F; the antisites F on O, F on Li, F on B, O on Li, O on B, Li on F, Li on O, B on F, B on O, B on Li and O on F. Of the sites of B and O, only three each were calculated. Net charges are in brackets, with any spin. With its electrons paired, each is taken at its usual charges, or, if it has none, at growing charges of both signs, up to one that is too great for it, and beyond 4 only as far as its ions' full charges lead. Unpaired electrons are tried where one of those states has a level for them. A listed state needn't be the defect's stable one anywhere in the gap, and at a high charge may include carriers that the host traps beside it. The supercell has 114 atoms, and its images lie 10.9 Å apart. There, at one mean-value k-point, away from Γ, VASP relaxed 237 defect structures with PBEsol, and then, with r²SCAN, each defect's best at each charge that it held. A relaxation stops, often at its first step in the second functional, once it is predicted to gain under 4 meV more in the first or 8 meV in the second, and that gain is counted. One that runs out of steps may have up to 50 meV left. The size correction (after Kumagai and Oba) uses a static permittivity of 4.5 to 4.9 by axis.", "Aligned by the mean electrostatic potential, HSE06's valence-band top lies 0.85 eV below r²SCAN's, and its conduction-band bottom 0.34 eV above r²SCAN's, whose gap is 6.93 eV with the supercell's settings. The chemical potentials are bounded by the crystal's competing phases, calculated in our DFT code with r²SCAN at 0 K, and by O₂ at 1000 K and 1 bar, with free energies from CODATA and the NIST-JANAF tables. Any lower form of its own formula is ignored.", "p-type limit: 2.77 eV, counted from the valence-band top into the gap. With the Fermi level there, interstitial Li (+) costs nothing. This is in the growth that favours p-type doping most, with chemical potentials, counted from the elements at 0 K, of −3.68 eV for Li, −4.72 eV for B, −1.10 eV for O and −2.69 eV for F, in equilibrium with O₂ gas at 1000 K and 1 bar, solid LiB₆O₉F from the Materials Project and solid Li₂B₃O₄F₃ from the Materials Project.", "In that growth, with the Fermi level at the valence-band top, the formation energies, in the order in which the donors would pin it, are −2.77 eV for interstitial Li (+), −1.99 eV for the F vacancy (+), −1.91 eV for F on O (+), −3.55 eV for Li on F (2+), −2.72 eV for B on Li (2+), −2.55 eV for the O vacancy (2+), −3.10 eV for interstitial B (3+), −2.80 eV for Li on O (3+), 0.27 eV for B on F (4+), 1.39 eV for B on F (3+, spin 1/2), 1.06 eV for Li on O (2+, spin 1/2), 2.18 eV for B on O (3+), 1.67 eV for interstitial B (2+, spin 1/2), 2.38 eV for B on F (2+), 2.50 eV for O on Li (2+, spin 1/2), 1.27 eV for Li on F (+, spin 1/2), 1.93 eV for interstitial F (+), 1.98 eV for Li on O (+), 2.59 eV for B on Li (+, spin 1/2), 5.36 eV for B on O (2+, spin 1/2), 3.08 eV for O on Li (+), 7.21 eV for F on B (2+), 4.71 eV for O on B (+), 5.25 eV for F on Li (+, spin 1/2), 6.55 eV for F on B (+, spin 1/2), 6.66 eV for B on F (+, spin 1/2) and 6.94 eV for B on O (+). Where a defect costs more at a greater charge, by these energies it never takes that charge with the Fermi level in the gap. For a lower form of interstitial F (+), a lower form of B on F (4+), a lower form of B on O (3+) and B on O (5+) there is only a rough estimate from PBEsol, by which each would pin the Fermi level later. Interstitial Li (+) has 2 F at 1.90 Å and 3 O at 1.98 to 2.33 Å.", "n-type limit: 2.22 eV, counted from the conduction-band bottom into the gap. With the Fermi level there, the Li vacancy (−) costs nothing. This is in the growth that favours n-type doping most, with chemical potentials, counted from the elements at 0 K, of −2.07 eV for Li, −0.19 eV for B, −4.13 eV for O and −4.27 eV for F, in equilibrium with solid LiF from the Materials Project, solid B₆O from the Materials Project and solid LiB₃O₅ from the Materials Project.", "In that growth, with the Fermi level at the conduction-band bottom, the formation energies, in the order in which the acceptors would pin it, are −2.22 eV for the Li vacancy (−), −2.14 eV for interstitial F (−), −1.77 eV for O on F (−), −3.52 eV for F on Li (2−), −2.84 eV for interstitial O (2−), −4.14 eV for O on Li (3−), −3.18 eV for the B vacancy (3−), −3.67 eV for F on B (4−), −2.23 eV for O on B (5−), −0.65 eV for O on Li (2−, spin 1/2), −0.73 eV for F on B (3−, spin 1/2), −0.58 eV for O on B (4−, spin 1/2), 0.19 eV for B on O (3−), 0.53 eV for B on F (4−), 0.29 eV for the B vacancy (2−, spin 1/2), 0.47 eV for B on O (2−, spin 1/2), 0.64 eV for B on F (2−), 1.11 eV for B on F (3−, spin 1/2), 0.87 eV for Li on F (2−), 1.40 eV for O on B (3−), 2.11 eV for Li on O (3−), 1.58 eV for Li on O (2−, spin 1/2), 1.12 eV for interstitial O (−, spin 1/2), 1.34 eV for B on O (−), 1.34 eV for the F vacancy (−), 1.56 eV for F on Li (−, spin 1/2), 1.57 eV for Li on O (−), 3.40 eV for F on B (2−), 2.13 eV for Li on F (−, spin 1/2), 4.55 eV for O on B (2−, spin 1/2), 2.58 eV for B on F (−, spin 1/2), 4.38 eV for O on Li (−), 7.78 eV for O on B (−) and 8.00 eV for F on B (−, spin 1/2). Where a defect costs more at a greater charge, by these energies it never takes that charge with the Fermi level in the gap. For F on Li (4−), a lower form of F on B (2−), a lower form of F on B (4−), a lower form of O on B (5−), Li on F (4−), a lower form of Li on O (3−), a lower form of B on F (4−) and a lower form of B on O (3−) there is only a rough estimate from PBEsol, by which each would pin the Fermi level later. Around the Li vacancy (−), its nearest F (at first 1.93 Å away) moves about 0.15 Å outwards, and its 3 nearest O (at first 2.00 to 2.11 Å away) move about 0.1 Å outwards.", "HSE06 often falls short in a gap this wide. DD-RSH-CAM, a hybrid whose exact exchange follows the crystal's screening in r²SCAN, puts the band edges 11.3 eV apart, by our DFT code and without spin–orbit coupling. In oxides that is often 0.5 eV or more too wide. With its edges in place of HSE06's, the same defects would give a p-type limit of 5.04 eV and an n-type limit of 3.12 eV. That can't be trusted across so large a difference, but the limits from HSE06 are probably too hopeful.", "F on Li (2+), F on B (4+), F on B (3+), O on Li (3+), O on B (3+), O on B (2+), Li on F (4+) and Li on F (3+) are left out, since each doesn't hold that charge here, and takes electrons from the valence band or from distant atoms. B on F (5−) is left out, since it doesn't hold that charge here, and gives electrons to the conduction band or to distant atoms. Whether a defect holds a charge was tested only in PBEsol or r²SCAN, so a state that is left out might be held with the Fermi level between r²SCAN's band edge and HSE06's. One of the runs for each of O on Li (3−) and O on B (5−) gave no usable energy, so a cheaper form may have been missed. A hole or an electron in a wide orbital that is made of a band's own states is taken to move with that band's edge from r²SCAN to HSE06. The formation energies above include that change, which is 0.85 eV for F on Li (+, spin 1/2)."]}, "run_times": {"this_property": ["Our DFT code, r²SCAN single point (38 atoms, 30 k-points): 26 s on 4 vCPUs (Intel Xeon).", "Our DFT code, HSE06 single point with band energies (38 atoms, 20 k-points, bands at 1 k-point): 94 s on 16 vCPUs (AMD EPYC).", "Our DFT code, r²SCAN single point with band energies (38 atoms, 48 k-points, bands at 4 k-points): 9 s on 16 vCPUs (AMD EPYC).", "Our DFT code, r²SCAN DFPT Γ-point phonons, permittivity and Born charges with their ground state (38 atoms, 30 k-points, further k-points of its own for the field's response): 99 s on 16 vCPUs (AMD EPYC).", "pydefect, finite-size charge corrections, 296 runs: 2 to 4 s each on 4 vCPUs, summing to 13 min.", "Our DFT code, r²SCAN DFPT permittivity and Born charges with their ground state (38 atoms, 30 k-points, further k-points of its own for the field's response): 23 s on 16 vCPUs (AMD EPYC).", "Our DFT code, RPA@r²SCAN dielectric matrix at one q-point with its ground state (38 atoms, 3 k-points, 1,630 empty bands, 150 eV screening cutoff): 2.2 min on 16 vCPUs (Intel Xeon).", "Our DFT code, DD-RSH-CAM single point (38 atoms, 20 k-points): 2.8 min on 16 vCPUs (Intel Xeon).", "Our DFT code, DD-RSH-CAM's screened stand-in single point with band energies (38 atoms, 20 k-points, bands at 1 k-point): 3.6 min on 16 vCPUs (Intel Xeon).", "Its runs, timed or not, include those on the perfect crystal, and any on an element, but not those behind its hull of competing phases."]}}